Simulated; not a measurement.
{"formula": "Sc3RhZn", "space_group": "Cmcm", "property": "relaxed structure and formation energy", "method": {"name": "r²SCAN", "program": "dft", "known_error": "On alloys and other crystals with few anions or none in our tests, it missed measured formation enthalpies by 0.05 eV per atom and volumes by 1.5% on average. Its competing phases and elements may have used any of our builds. Put on one zero, their energies agreed within 0.13 meV per atom in nine of ten, but about one magnetic run in fifty ended in another state."}, "notes": ["A learned potential took the relaxation's first steps, and DFT finished it. No distortion of lower symmetry was looked for, except any that an order of spins or orbitals brings, so the crystal may be unstable against one.", "The hull is built from a list of measured and predicted phases of these elements, in the same method. Most of those were relaxed by a learned potential and then loosely by DFT, which in a few left the potential's cell as it was.", "In our tests the cohesive energies of 22 transition metals missed by 0.4 eV per atom on average, and a compound carries its elements' errors in proportion.", "The states at the Fermi level are averaged over about 0.1 eV.", "A label such as Sc1 counts that element's sites, in the structure's order.", "The formation energy is relative to hcp Sc (ferromagnetic in r²SCAN, unlike the real metal; the moments lower that metal by about 40 meV per Sc atom), fcc Rh and hcp Zn.", "Our list of phases has no other structure of this formula, so none was compared.", "r²SCAN can give a metal moments that are too large, or that the real one lacks, and can choose the wrong order."], "values": {"formation_energy_eV_per_atom": -0.545, "energy_above_hull_meV_per_atom": 63, "cohesive_energy_eV_per_atom": 4.34, "band_gap_eV": 0.0, "states_at_fermi_level_per_eV_per_atom": 0.7, "unenhanced_sommerfeld_coefficient_mJ_per_K2_per_mol_of_atoms": 1.66, "density_g_per_cm3": 5.29, "volume_Å3_per_atom": 19.02, "magnetic_order": "antiferromagnetic", "kind_of_order_is_decided_in_this_method": true, "net_moment_μB_per_formula_unit": 0.0, "dimensions_of_bonding": 3, "is_polar": false, "nearest_neighbours_Å": {"Sc–Rh": 2.8, "Sc–Zn": 2.81}, "neighbours": {"Sc1": "2 Rh at 2.80 Å, 2 Zn at 2.82 Å and 9 Sc at 3.21 to 3.35 Å", "Sc2": "4 Zn (2 at 2.82 and 2 at 2.85 Å), 4 Rh (2 at 2.82 and 2 at 2.84 Å) and 6 Sc (1 at 3.21, 1 at 3.23 and 4 at 3.28 Å)", "Sc3": "2 Zn at 2.81 Å, 2 Rh at 2.84 Å and 9 Sc at 3.23 to 3.32 Å", "Rh": "8 Sc (2 at 2.80, 2 at 2.82 and 4 at 2.84 Å) and 5 Zn (1 at 3.25 and 4 at 3.28 Å)", "Zn": "8 Sc (2 at 2.81, 4 at 2.82 and 2 at 2.85 Å) and 5 Rh (1 at 3.25 and 4 at 3.28 Å)"}, "lowest_mixture_of_other_formulas": [{"formula": "Sc2Zn", "space_group": "Pnma", "share_of_atoms": 0.6, "formation_energy_eV_per_atom": -0.295, "structure_is_from": "OQMD"}, {"formula": "ScRh", "space_group": "Pm-3m", "share_of_atoms": 0.4, "formation_energy_eV_per_atom": -1.075, "structure_is_from": "the Materials Project"}], "energy_above_that_mixture_meV_per_atom": 63}, "structure": {"cell": {"a": 4.613, "b": 17.655, "c": 4.67}, "sites": [["Sc", "4c", 0, 0.0681, 0.25], ["Sc", "4c", 0, 0.25, 0.25], ["Sc", "4c", 0, 0.4333, 0.25], ["Rh", "4c", 0, 0.658, 0.25], ["Zn", "4c", 0, 0.842, 0.25]], "relaxed_in": "r²SCAN", "before_relaxation": {"source": "a calculated one from the Alexandria database", "space_group": "Cmcm", "cell": {"a": 4.647, "b": 17.938, "c": 4.642}, "sites": [["Sc", "4c", 0, 0.0693, 0.25], ["Sc", "4c", 0, 0.2503, 0.25], ["Sc", "4c", 0, 0.4314, 0.25], ["Rh", "4c", 0, 0.6573, 0.25], ["Zn", "4c", 0, 0.8421, 0.25]]}}, "run_times": {"relaxation_and_ground_state": ["The learned potential PET-MAD, first guess at the structure, which DFT may not use (10 atoms): 13 s on 4 vCPUs (AMD EPYC).", "r²SCAN single point, 8 runs (10 atoms): from 13 s (48 k-points, spin-polarised) to 55 s (160 k-points, spin-polarised, light settings) on 4 vCPUs (AMD EPYC), summing to 4.2 min.", "r²SCAN single point, 21 runs: from 11 s (10 atoms, 576 k-points) to 62 s (20 atoms, 288 k-points, spin-polarised) on 16 vCPUs (AMD EPYC), summing to 9.4 min.", "r²SCAN relaxation, 10 runs: from 15 s (10 atoms, 216 k-points, 5 steps) to 89 s (20 atoms, 288 k-points, spin-polarised, 4 steps) on 16 vCPUs (AMD EPYC), summing to 8.9 min.", "r²SCAN single point with band energies (20 atoms, 288 k-points, bands at 184 k-points, spin-polarised): 99 s on 16 vCPUs (AMD EPYC).", "Together these used 5.6 vCPU-hours."]}}